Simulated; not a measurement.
{"formula": "LaAcO2Te", "space_group": "I4mm", "property": "effective masses", "method": {"name": "r²SCAN without spin–orbit coupling or phonons, as the bare bands' conductivity masses, averaged over each edge's carriers at 300 K", "program": "The DFT code and BoltzTraP2 26.3.1", "known_error": "In our tests against HSE06 with spin–orbit coupling, r²SCAN's mean masses were 8% off for the electrons of 12 semiconductors and 13% off for the holes of nine, which were mostly too light."}, "notes": ["A carrier's mass is the harmonic mean over directions.", "The distance to the next band is the least at one k-point, among the states within 0.1 eV of the edge.", "Spin–orbit coupling on its heavy atoms can change the masses markedly.", "Coordinates of k are in the reciprocal axes of the conventional cell.", "The remaining notes are on the crystal's structure and ground state.", "The gap in r²SCAN is typically 20 to 30% too narrow, by our tests.", "With spin–orbit coupling a gap in r²SCAN is usually too narrow, so it needn't be nearer the real one than the gap without."], "caution": "Some of these results are doubtful; see the notes after them.", "values": {"electron_mass_mₑ": 0.67, "electron_masses_by_direction_mₑ": {"in the ab plane": 0.49, "along c": 2.4}, "electron_density_of_states_mass_mₑ": 0.75, "effective_density_of_conduction_states_at_300_K_per_cm3": 1.6e+19, "conduction_bottom_at": "zone-boundary point k = (0, 0, 1)", "distance_to_the_next_conduction_band_eV": 0.24, "hole_mass_mₑ": 0.61, "hole_masses_by_direction_mₑ": {"in the ab plane": 0.44, "along c": 2.6}, "hole_density_of_states_mass_mₑ": 3.7, "effective_density_of_valence_states_at_300_K_per_cm3": 1.8e+20, "valence_top_at": "near k = (0.27, 0, 0)", "distance_to_the_next_valence_band_eV": 0.0}, "structure": {"cell": {"a": 4.194, "c": 13.407}, "sites": [["La", "2a", 0, 0, 0], ["Ac", "2a", 0, 0, 0.3165], ["O", "4b", 0, 0.5, 0.4134], ["Te", "2a", 0, 0, 0.6572]], "relaxed_in": "r²SCAN", "starting_structure": "a calculated one from the Alexandria database"}, "ground_state": {"method": "r²SCAN", "program": "dft", "energy_above_hull_meV_per_atom": 6, "magnetic_order": "none"}, "notes_on_the_results": {"notes": ["With spin–orbit coupling the valence top is at Γ, so the holes' masses may differ from these."]}, "run_times": {"this_property": ["r²SCAN single point with band energies, 7 runs (5 atoms, 72 k-points): from 4 s (bands at 1 k-point) to 27 s (bands at 320 k-points) on 4 vCPUs, summing to 2.2 min.", "BoltzTraP2, band interpolation and Boltzmann transport (5 atoms, 4 bands, 778 irreducible k-points): 29 s on 4 vCPUs (Intel Xeon).", "Together these used 11 vCPU-minutes."]}}